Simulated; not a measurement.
{"formula": "Ba3SnS4", "space_group": "Pmm2", "property": "band gap", "method": {"name": "HSE06, without phonons or spin–orbit coupling, but for the values that name the coupling", "program": "dft", "known_error": "In our tests on 150 semiconductors to which it gave 1 to 4 eV, HSE06 missed the measured gap by 0.3 eV on average, and was up to about 1 eV too narrow in ionic ones."}, "notes": ["The change that spin–orbit coupling makes to the gap is from HSE06 made self-consistent with it.", "In our tests on 16 gaps under 4 eV, HSE06 with the coupling was 0.2 eV narrower than measured on average, and it can be 1 eV narrower in an ionic crystal.", "Coordinates of k are in the reciprocal axes of the conventional cell."], "caution": "The crystal's structure or ground state is in some doubt; see the notes after the results.", "values": {"band_gap_eV": 1.29, "gap_type": "direct", "valence_top_at": "zone-boundary point k = (0, 0.5, 0.5)", "conduction_bottom_at": "zone-boundary point k = (0, 0.5, 0.5)", "least_direct_gap_eV": 1.29, "band_gap_with_spin_orbit_eV": 1.23, "least_direct_gap_with_spin_orbit_eV": 1.23}, "structure": {"cell": {"a": 4.433, "b": 12.254, "c": 4.528}, "sites": [["Ba", "1a", 0, 0, 0], ["Ba", "2h", 0.5, 0.2626, 0.5027], ["Sn", "1b", 0, 0.5, 0.9447], ["S", "1c", 0.5, 0, 0.4981], ["S", "1d", 0.5, 0.5, 0.2713], ["S", "2g", 0, 0.2591, 1.0041]], "relaxed_in": "r²SCAN+rVV10", "starting_structure": "a calculated one from the Open Quantum Materials Database"}, "ground_state": {"method": "r²SCAN+rVV10", "program": "dft", "energy_above_hull_meV_per_atom": 53, "band_gap_eV": 0.99, "band_gap_with_spin_orbit_eV": 0.93, "magnetic_order": "none"}, "notes_on_the_results": {"notes": ["The remaining notes are on the crystal's structure and ground state.", "Learned potentials relaxed some other structures of this formula and put them higher, and DFT didn't calculate them, so one may still be lower."]}, "run_times": {"this_property": ["HSE06 single point with band energies (8 atoms, 72 k-points, bands at 3 k-points): 21 s on 16 vCPUs (AMD EPYC).", "HSE06 single point with band energies (8 atoms, 18 k-points, bands at 3 k-points): 16 s on 16 vCPUs (Intel Xeon).", "HSE06+SOC single point with band energies (8 atoms, 18 k-points, bands at 3 k-points): 87 s on 16 vCPUs (Intel Xeon).", "Together these used 33 vCPU-minutes."]}}